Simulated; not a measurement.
{"formula": "KP2HS6", "space_group": "C2/c", "property": "effective masses", "method": {"name": "r²SCAN+rVV10 without spin–orbit coupling or phonons, as the bare bands' conductivity masses, averaged over each edge's carriers at 300 K", "program": "The DFT code and BoltzTraP2 26.3.1", "known_error": "In our tests against HSE06 with spin–orbit coupling, r²SCAN's mean masses were 8% off for the electrons of 12 semiconductors and 13% off for the holes of nine, which were mostly too light."}, "notes": ["A carrier's mass is the harmonic mean over directions.", "The distance to the next band is the least at one k-point, among the states within 0.1 eV of the edge.", "Coordinates of k are in the reciprocal axes of the conventional cell.", "The remaining notes are on the crystal's structure and ground state.", "The gap in r²SCAN+rVV10 is typically 20 to 30% too narrow, by our tests."], "caution": "The crystal's structure or ground state is in some doubt; see the notes after the results.", "structure": {"cell": {"a": 12.931, "b": 14.814, "c": 5.592, "beta": 112.31}, "sites": [["K", "4e", 0, 0.1233, 0.25], ["P", "8f", 0.2065, 0.431, 0.9606], ["H", "4e", 0, 0.6646, 0.25], ["S", "8f", 0.1224, 0.3197, 0.9863], ["S", "8f", 0.1312, 0.0793, 0.8618], ["S", "8f", 0.1422, 0.4462, 0.5524]], "relaxed_in": "r²SCAN+rVV10", "starting_structure": "a calculated one from the Alexandria database"}, "values": {"electron_mass_mₑ": 0.85, "electron_masses_by_direction_mₑ": {"at 5° from c": 0.57, "at 5° from the normal to the bc plane": 0.8, "along b": 1.9}, "electron_density_of_states_mass_mₑ": 1.8, "effective_density_of_conduction_states_at_300_K_per_cm3": 5.9e+19, "conduction_bottom_at": "near k = (0.12, 0, −0.39)", "distance_to_the_next_conduction_band_eV": 0.14, "hole_mass_mₑ": 1.9, "hole_masses_by_direction_mₑ": {"normal to the bc plane": 0.73, "along b": 5.9, "along c": 12}, "hole_density_of_states_mass_mₑ": 3.2, "effective_density_of_valence_states_at_300_K_per_cm3": 1.4e+20, "valence_top_at": "Γ", "distance_to_the_next_valence_band_eV": 0.06}, "ground_state": {"method": "r²SCAN+rVV10", "program": "dft", "energy_above_hull_meV_per_atom": 52, "magnetic_order": "none"}, "notes_on_the_results": {"notes": ["The remaining notes are on the crystal's structure and ground state.", "The crystal's strongest bonds, judged by their lengths, formed layers before its relaxation, and now form a three-dimensional network."]}, "run_times": {"this_property": ["r²SCAN+rVV10 single point with band energies, 6 runs (20 atoms, 24 k-points): from 12 s (bands at 37 k-points) to 32 s (bands at 320 k-points) on 16 vCPUs (Intel Xeon), summing to 2.3 min.", "BoltzTraP2, band interpolation and Boltzmann transport (20 atoms, 8 bands, 592 irreducible k-points): 16 s on 4 vCPUs (AMD EPYC).", "Together these used 37 vCPU-minutes."]}}